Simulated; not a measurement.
{"material": "amorphous Sc₀.₉Nd₀.₁O₁.₅ on GaN", "family": "amorphous insulators on GaN and silicon carbide", "design": {"channel": "GaN", "host": "Sc", "guest": "Nd", "share": 0.1, "nitrogen": 0}, "what": "band alignment of amorphous Sc₀.₉Nd₀.₁O₁.₅ on GaN(0001)", "method": "The line-up is the mean of 8 stacks in r²SCAN, and the insulator's edges are the median of 6 vibrating cells in dielectric-dependent PBE0. All were quenched with the learned potential PET-MAD. The channel's edges are HSE06's, with spin–orbit coupling. The code is our DFT code, but for the channel's lattice and spin–orbit shift and the permittivity, which are VASP's. The interfaces are abrupt, with no interlayer. A stack has a gap if r²SCAN gives it over 0.3 eV at its one k-point. The others are averaged in, and the barriers are unsound if they are the majority. VASP is version 6.6.1, in our patched build r9 for the channel, and our patched build r10 for the permittivity. Stacks and cells of the glass are tested by their structures, with limits of our own, and those that fail are left out of the means. A stack fails if no chain of bonds leads through its insulator, if it holds a molecule of N₂, or if it partly crystallised. A cell of the glass fails for either of the last two reasons, and also counts as partly crystallised if neighbouring cations' bond-order vectors q₆ overlap by over 0.5 on average. One with a bond between two anions is also run in r²SCAN on 2×2×2 k-points, and fails unless it has a gap of at least 0.5 eV there. Any that fail several tests are counted under only one. The method's own check against measurements was made without these tests. PET-MAD gives forces in two ways, as the gradient of its energy and by a quicker direct prediction, which needn't agree with it. The glass alone was quenched with the gradient. The stacks, and the glasses in the method's own check against measurements, were quenched with the direct forces. On average, the middles of the stacks' films are 81% as dense as the glass. The optical permittivity is from r²SCAN in VASP.", "check_against_measurements": {"summary": "Barriers for holes were compared with 18 photoemission values from three groups, mostly of simple oxides on GaN. A change of insulator within one group's values was 0.63 eV off, against 1.03 eV for predicting no change, but among the metal oxides alone it was hardly better than predicting no change. Barriers for electrons failed the same check (1.6 eV off, no better than no change), and oxynitrides, the interface's own dipole and the other properties are unchecked.", "properties": {"barrier for holes": {"bar": "missed, with an error in a change of 0.63 eV, where 0.5 was allowed and predicting no change gives 1.03", "least_change_taken_as_resolved": "0.65 eV"}}, "failed": {"barrier for electrons": "an error in a change of 1.63 eV, against a bar of 0.50 and 1.60 for predicting no change"}}, "known_limit": "Against 12 measured cases on GaN and SiC, ten of this method's conduction edges were within about 0.8 eV, as often high as low. MgO's was about 3 eV too low, and that of an oxide of Al and Ti 1.5 eV too high. So a change in the barrier for electrons between insulators was no better than predicting none. Where our DFT code holds a lanthanide's 4f shell in the core, it uses pslibrary's PAW files with an added f projector. That projector was set by agreement with VASP, so a repeat in VASP isn't wholly independent.", "caveats": ["The learned potential treated Nd as La. DFT has Nd with its 4f shell in the core, so the edges leave out any 4f levels.", "By our own rule, a cell is partly crystallised if its cations' strongest Bragg peak is over half a perfect crystal's. Glassy ones have 0.15 to 0.4 of it, and some lie between.", "The hybrid's gaps of these glasses can miss those of real films by about 2 eV either way. Silica's is 9.9 eV against a measured 8.9 (Afanas'ev and Stesmans, 2000), and MgO's barriers on GaN are 2.3 eV for holes and 0.1 for electrons, against a measured 1.2 and 2.8 (Supardan and colleagues, 2019)."], "percent_of_stacks_with_a_gap": 100.0, "channel_gap_ev": 3.154, "values": {"electron_barrier_ev": 1.806, "hole_barrier_ev": 0.821, "insulator_gap_ev": 5.781, "density_g_cm3": 4.1, "optical_permittivity": 4.208}, "standard_errors_of_sampling": {"electron_barrier_ev": 0.145, "hole_barrier_ev": 0.127, "insulator_gap_ev": 0.084, "density_g_cm3": 0.02, "optical_permittivity": 0.017}, "tests_of_the_structures": {"stacks": {"calculated": 10, "passed": 8, "partly_crystallised": 2}, "cells_of_the_glass": {"calculated": 6, "passed": 6}}, "definitions": "The barrier for holes is the channel's valence edge less the insulator's, and that for electrons is the insulator's conduction edge less the channel's. By our own rule, the glass's valence edge passes over one filled level for every 20 anions, which in oxides usually puts it 0.2 to 0.7 eV under the highest, and with nitrogen can put it further. Its conduction edge passes over up to as many empty levels that are spread over fewer than ten atoms.", "run_times": ["r²SCAN and HSE06 on the channel's crystal in our DFT code (4 atoms): 11 s on 16 vCPUs (Intel Xeon).", "melt and quench of the insulator on the channel with PET-MAD, 10 runs (287 atoms): 854 to 2,397 s each on 16 vCPUs (AMD EPYC, Intel Xeon).", "r²SCAN relaxation of the stack in our DFT code, 10 runs (377 atoms): 434 to 1,549 s each on 16 vCPUs (Intel Xeon).", "melt, quench and vibrations of the glass with PET-MAD, on its energy's gradient, 6 runs (105 atoms): 2,970 to 3,325 s each on 4 vCPUs (AMD EPYC).", "r²SCAN relaxation of the glass in our DFT code, 6 runs (105 atoms): 116 to 597 s each on 16 vCPUs (AMD EPYC).", "levels of the glass in our DFT code, once with HSE06 and twice with dielectric-dependent PBE0, 6 runs (105 atoms): 221 to 274 s each on 16 vCPUs (AMD EPYC)."]}